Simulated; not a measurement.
{"material": "ScZn₁₂ on AlP(110)", "family": "metallic compounds on III–V and II–VI semiconductors", "design": {"semiconductor": "AlP", "face": "(110)", "contact": "ScZn12"}, "name": "ScZn₁₂ on AlP(110)", "semiconductor": "AlP", "semiconductor_face": "(110)", "contact": "ScZn12", "contact_structure": "relaxed from COD 1527690", "contact_space_group": "I4/mmm", "spin": "none, so any magnetic order is left out", "terminating_element": null, "segregated_element": null, "method": "Periodic cells of alternating semiconductor and contact, each with two interfaces and its own orientation of the contact, which takes the strain. The learned potential PET-MAD chose each cell's endings and arrangement. Our DFT code then relaxed all but the semiconductor's middle in r²SCAN (PAW, 480 eV). A barrier joins r²SCAN's Fermi level to the bulk's HSE06 band edges through the electrostatic potential in that middle, with spin–orbit coupling in the valence edge. It and the interface energy are means of the cell's two interfaces. The interface energy is against the bulk semiconductor and the strained contact, whose strain energy is the learned potential's, at the chemical potentials given, which are in the middle of any range that is left free, and against the pure element for any added atoms. That with no reservoir has each cell at the potentials that favour it least, of those that the two crystals allow. A relaxation has settled once its forces are under 0.12 eV/Å and the next step promises under 0.03 eV, or once they are under 0.35 eV/Å and two steps have gained under 0.03 eV.", "check_against_measurements": {"summary": "This method failed its comparison with measurements on such contacts. Against 47 published barriers of cleanly laid contacts on III–V crystals, nearly all pure metals and two on an antimony-covered face, it was 0.30 eV off (root mean square), and 0.19 eV too low on average. The difference between two contacts on one crystal was 0.22 eV off, which is worse than the 0.17 eV of predicting none, though the difference between two semiconductors under one metal did beat that. These compounds, the ordered alloys and interface energies are unchecked. So these values are this method's, and aren't known to be a real contact's.", "properties": {}}, "notes": ["with one cell, the barrier is that of the arrangement found, and another search could give a different one", "every interface is clean and at 0 K; the search lets the outer 3 to 4 Å of each crystal mix, which for a reactive metal can take up most or all of the contact, as that may be only 11 Å thick", "the search is short and can miss the lowest arrangement, and the barriers have no image lowering or band bending", "the k-mesh is shifted to leave out the zone's centre, so states at a band's very edge aren't sampled; a negative barrier means that the Fermi level lies in the band, and its size is rough", "VASP supplied the band edges' small steps from the k-mesh to the true extrema, and the spin–orbit shift"], "electron_barrier_eV": 0.59, "hole_barrier_eV": 1.66, "hse06_band_gap_eV": 2.26, "interface_energy_J_per_m2": 0.87, "interface_energy_with_no_reservoir_J_per_m2": 1.31, "values_are": "means over the cells", "cells_without_a_result": 0, "barrier_standard_error_eV": 0.14, "barrier_standard_error_is": "from the 0.14 eV by which such a contact's cells usually scatter", "chemical_potentials_against_the_elements_eV": {"Al": -0.75, "P": -0.75, "Sc": -1.1, "Zn": -0.09}, "cells": [{"contact_face": "(101)", "contact_strains_percent": [1.2, -3.9], "area_angstrom2": 84.7, "formula": "Al51P52Sc10Zn77", "electron_barrier_eV": 0.59, "hole_barrier_eV": 1.66, "interface_energy_J_per_m2": 0.87, "k_mesh": [4, 2, 1], "largest_force_eV_per_angstrom": 0.066, "relaxation_settled": true, "thickest_mixed_layer_angstrom": 0.3, "contact_atoms": 87, "contact_atoms_over_3.6_angstrom_from_the_semiconductors": 62, "structure_from_the_learned_potential": {"lattice_angstrom": [[3.869, 5.472, 0.0], [-11.608, 5.472, 0.0], [-2.148, 3.926, 40.388]], "species": ["Zn", "Zn", "Zn", "Zn", "Zn", "Zn", "Zn", "Zn", "Zn", "Zn", "Zn", "Zn", "Zn", "Zn", "Zn", "Zn", "Zn", "Sc", "Zn", "Zn", "Zn", "Zn", "Sc", "Zn", "Zn", "Sc", "Al", "P", "P", "Al", "Al", "P", "Zn", "P", "P", "P", "Al", "P", "P", "Al", "Al", "Al", "Al", "Al", "Al", "Al", "P", "P", "P", "P", "Al", "P", "Al", "P", "Al", "P", "Al", "P", "Al", "P", "Al", "P", "Al", "P", "Al", "P", "Al", "P", "Al", "P", "Al", "P", "Al", "P", "Al", "P", "Al", "P", "Al", "P", "Al", "P", "Al", "P", "Al", "P", "Al", "P", "Al", "P", "Al", "P", "Al", "P", "Al", "P", "Al", "P", "Al", "P", "Al", "P", "Al", "P", "Al", "P", "P", "P", "P", "P", "Al", "Al", "Al", "Al", "Al", "Al", "Al", "P", "Al", "P", "P", "P", "Al", "P", "P", "Al", "P", "Al", "Al", "P", "Zn", "Zn", "Sc", "Sc", "Sc", "Zn", "Zn", "Zn", "Zn", "Zn", "Zn", "Zn", "Zn", "Zn", "Zn", "Zn", "Zn", "Zn", "Zn", "Zn", "Zn", "Zn", "Zn", "Zn", "Zn", "Zn", "Sc", "Sc", "Zn", "Zn", "Zn", "Zn", "Zn", "Zn", "Zn", "Zn", "Zn", "Zn", "Zn", "Zn", "Zn", "Zn", "Zn", "Zn", "Zn", "Zn", "Zn", "Zn", "Zn", "Zn", "Zn", "Zn", "Sc", "Sc", "Zn", "Zn", "Zn", "Zn", "Zn", "Zn"], "cartesian_positions_angstrom": [[-3.537, 8.058, -16.758], [2.239, 5.224, -16.794], [-8.957, 6.528, -16.527], [-3.138, 3.76, -16.551], [-1.264, 2.134, -16.052], [-2.159, 6.275, -15.842], [0.284, 6.423, -15.78], [1.044, 3.14, -15.831], [-5.521, 9.327, -15.618], [-7.985, 8.866, -15.708], [-4.737, 5.91, -15.633], [-7.0, 4.905, -15.578], [-11.12, 5.83, -15.37], [-5.106, 3.238, -14.977], [-0.965, 4.334, -14.943], [-6.596, 7.308, -14.359], [-2.764, 2.427, -13.934], [-3.685, 7.913, -13.838], [-9.186, 7.54, -13.919], [-3.168, 5.007, -13.791], [-8.416, 5.237, -13.607], [-0.207, 2.312, -13.639], [1.961, 5.112, -13.582], [-0.98, 6.39, -13.398], [-10.677, 5.809, -12.823], [-5.709, 5.336, -12.723], [-5.927, 8.191, -11.852], [-0.014, 4.501, -11.727], [-7.68, 3.95, -11.622], [-1.721, 7.978, -11.604], [-1.75, 2.826, -11.577], [-7.828, 9.602, -11.609], [1.71, 2.821, -11.526], [-3.775, 4.106, -11.542], [-5.834, 6.804, -9.844], [-9.689, 6.816, -9.724], [-7.772, 5.428, -9.704], [-1.865, 1.43, -9.663], [-1.912, 6.865, -9.559], [-3.84, 5.509, -9.623], [0.049, 5.551, -9.624], [-7.739, 10.915, -9.634], [-5.818, 8.169, -7.804], [-9.666, 8.163, -7.752], [-1.903, 2.78, -7.718], [-1.932, 8.25, -7.669], [-7.766, 4.093, -7.757], [0.048, 4.118, -7.744], [-3.861, 4.127, -7.712], [-7.739, 9.537, -7.732], [-7.753, 5.467, -5.803], [-5.812, 6.835, -5.839], [-3.866, 5.488, -5.78], [-1.922, 6.837, -5.786], [0.004, -0.015, -5.8], [-9.679, 6.83, -5.805], [0.023, 5.477, -5.796], [-1.916, 1.376, -5.814], [-5.804, 8.208, -3.869], [-7.738, 4.104, -3.869], [-5.804, 2.736, -3.869], [-3.869, 4.104, -3.869], [1.935, 2.736, -3.869], [-7.738, 9.576, -3.869], [-1.935, 2.736, -3.869], [0.0, 4.104, -3.869], [-7.738, 5.472, -1.935], [-5.804, 6.84, -1.935], [-3.869, 5.472, -1.935], [-1.935, 6.84, -1.935], [0.0, 0.0, -1.935], [-9.673, 6.84, -1.935], [0.0, 5.472, -1.935], [-1.935, 1.368, -1.935], [-5.804, 8.208, 0.0], [-7.738, 4.104, 0.0], [-5.804, 2.736, 0.0], [-3.869, 4.104, 0.0], [1.935, 2.736, 0.0], [-7.738, 9.576, 0.0], [-1.935, 2.736, 0.0], [0.0, 4.104, 0.0], [-7.738, 5.472, 1.935], [-5.804, 6.84, 1.935], [-3.869, 5.472, 1.935], [-1.935, 6.84, 1.935], [0.0, 0.0, 1.935], [-9.673, 6.84, 1.935], [0.0, 5.472, 1.935], [-1.935, 1.368, 1.935], [-5.804, 8.208, 3.869], [-7.738, 4.104, 3.869], [-5.804, 2.736, 3.869], [-3.869, 4.104, 3.869], [1.935, 2.736, 3.869], [-7.738, 9.576, 3.869], [-1.935, 2.736, 3.869], [0.0, 4.104, 3.869], [-7.732, 5.483, 5.796], [-5.792, 6.844, 5.803], [-3.86, 5.473, 5.795], [-1.935, 6.85, 5.813], [-0.011, -0.024, 5.819], [-9.687, 6.823, 5.808], [-0.018, 5.463, 5.798], [-1.943, 1.34, 5.792], [-3.843, 4.101, 7.734], [-0.028, 4.078, 7.729], [-7.73, 4.148, 7.752], [-7.771, 9.524, 7.764], [-5.785, 8.233, 7.716], [-1.931, 8.243, 7.728], [-1.938, 2.694, 7.714], [-9.719, 8.164, 7.751], [-3.84, 5.538, 9.606], [-0.073, 5.443, 9.652], [-7.699, 5.547, 9.669], [-1.947, 1.242, 9.626], [-7.744, 10.791, 9.756], [-1.919, 6.907, 9.683], [-5.76, 6.909, 9.666], [-9.741, 6.774, 9.706], [-2.044, 2.578, 11.518], [-3.878, 4.291, 11.616], [-0.158, 4.129, 11.62], [-1.912, 8.296, 11.622], [-7.69, 4.3, 11.657], [-9.865, 8.075, 11.668], [-5.564, 8.163, 11.693], [-7.766, 9.348, 11.746], [-4.83, 5.983, 13.256], [0.033, 7.333, 13.521], [-7.65, 7.231, 13.593], [-2.123, 4.502, 13.624], [1.203, 4.746, 13.786], [-7.506, 10.448, 13.849], [-1.203, 1.68, 13.79], [-2.384, 7.361, 13.964], [-6.97, 4.384, 13.959], [-10.318, 7.232, 14.059], [-4.911, 8.115, 14.595], [-9.1, 5.2, 15.134], [-4.531, 3.732, 15.146], [-0.315, 3.233, 15.654], [-0.934, 5.975, 15.708], [-3.611, 6.079, 15.697], [-6.129, 5.923, 15.716], [2.17, 3.322, 15.852], [-6.876, 8.916, 15.851], [-2.684, 1.759, 15.814], [3.128, 5.672, 16.215], [-2.798, 8.436, 16.37], [-2.396, 4.115, 16.786], [-8.178, 6.899, 16.785], [-4.04, 2.323, 17.877], [-9.868, 5.057, 17.792], [-5.275, 7.667, 18.012], [0.579, 4.96, 18.001], [-2.335, 6.301, 17.918], [-8.163, 9.098, 18.014], [-7.298, 4.917, 17.837], [-1.255, 2.219, 17.884], [-4.692, 4.808, 17.76], [1.285, 2.092, 18.043], [-2.518, 8.466, 19.151], [3.371, 5.778, 19.279], [-7.754, 6.993, 19.574], [-1.911, 4.263, 19.564], [-8.296, 4.366, 20.115], [-2.45, 1.658, 20.101], [-6.884, 9.431, 20.207], [-1.066, 6.704, 20.134], [-5.909, 5.299, 20.044], [-0.095, 2.589, 20.24], [-3.563, 6.242, 20.142], [2.268, 3.544, 20.246], [-9.87, 6.389, 20.867], [-4.066, 3.618, 20.742], [-5.492, 7.608, 21.093], [0.346, 4.905, 21.096], [-1.404, 3.065, 22.49], [-7.348, 5.833, 22.24], [-2.717, 8.425, 22.307], [3.111, 5.685, 22.461], [0.246, 7.05, 22.35], [-5.635, 9.787, 22.409], [-4.771, 5.557, 22.305], [1.217, 2.998, 22.482], [-2.012, 5.528, 22.298], [-7.753, 8.315, 22.61]]}, "structure_relaxed_in_r2scan": {"lattice_angstrom": [[3.869, 5.472, 0.0], [-11.608, 5.472, 0.0], [-2.168, 3.958, 40.466]], "species": ["Zn", "Zn", "Zn", "Zn", "Zn", "Zn", "Zn", "Zn", "Zn", "Zn", "Zn", "Zn", "Zn", "Zn", "Zn", "Zn", "Zn", "Sc", "Zn", "Zn", "Zn", "Zn", "Sc", "Zn", "Zn", "Sc", "Al", "P", "P", "Al", "Al", "P", "Zn", "P", "P", "P", "Al", "P", "P", "Al", "Al", "Al", "Al", "Al", "Al", "Al", "P", "P", "P", "P", "Al", "P", "Al", "P", "Al", "P", "Al", "P", "Al", "P", "Al", "P", "Al", "P", "Al", "P", "Al", "P", "Al", "P", "Al", "P", "Al", "P", "Al", "P", "Al", "P", "Al", "P", "Al", "P", "Al", "P", "Al", "P", "Al", "P", "Al", "P", "Al", "P", "Al", "P", "Al", "P", "Al", "P", "Al", "P", "Al", "P", "Al", "P", "Al", "P", "P", "P", "P", "P", "Al", "Al", "Al", "Al", "Al", "Al", "Al", "P", "Al", "P", "P", "P", "Al", "P", "P", "Al", "P", "Al", "Al", "P", "Zn", "Zn", "Sc", "Sc", "Sc", "Zn", "Zn", "Zn", "Zn", "Zn", "Zn", "Zn", "Zn", "Zn", "Zn", "Zn", "Zn", "Zn", "Zn", "Zn", "Zn", "Zn", "Zn", "Zn", "Zn", "Zn", "Sc", "Sc", "Zn", "Zn", "Zn", "Zn", "Zn", "Zn", "Zn", "Zn", "Zn", "Zn", "Zn", "Zn", "Zn", "Zn", "Zn", "Zn", "Zn", "Zn", "Zn", "Zn", "Zn", "Zn", "Zn", "Zn", "Sc", "Sc", "Zn", "Zn", "Zn", "Zn", "Zn", "Zn"], "cartesian_positions_angstrom": [[-3.522, 8.036, -16.783], [2.25, 5.204, -16.844], [-8.902, 6.526, -16.54], [-3.138, 3.751, -16.606], [-1.258, 2.141, -16.114], [-2.133, 6.267, -15.882], [0.314, 6.419, -15.792], [1.052, 3.106, -15.876], [-5.505, 9.293, -15.647], [-7.989, 8.866, -15.73], [-4.717, 5.874, -15.645], [-6.987, 4.896, -15.601], [-11.105, 5.827, -15.392], [-5.094, 3.22, -14.938], [-0.942, 4.322, -14.975], [-6.586, 7.288, -14.412], [-2.74, 2.416, -13.97], [-3.682, 7.891, -13.833], [-9.2, 7.526, -13.91], [-3.156, 4.986, -13.77], [-8.44, 5.205, -13.635], [-0.208, 2.304, -13.632], [1.93, 5.015, -13.583], [-0.955, 6.324, -13.348], [-10.72, 5.754, -12.873], [-5.733, 5.288, -12.782], [-5.944, 8.17, -11.833], [-0.028, 4.521, -11.697], [-7.696, 3.935, -11.634], [-1.726, 7.994, -11.604], [-1.778, 2.856, -11.589], [-7.819, 9.581, -11.589], [1.713, 2.814, -11.572], [-3.796, 4.131, -11.514], [-5.841, 6.823, -9.801], [-9.694, 6.837, -9.729], [-7.781, 5.442, -9.724], [-1.871, 1.45, -9.666], [-1.917, 6.874, -9.553], [-3.854, 5.527, -9.62], [0.05, 5.569, -9.613], [-7.741, 10.935, -9.648], [-5.828, 8.186, -7.797], [-9.67, 8.176, -7.767], [-1.905, 2.786, -7.727], [-1.936, 8.264, -7.681], [-7.77, 4.107, -7.763], [0.043, 4.129, -7.732], [-3.861, 4.137, -7.708], [-7.747, 9.558, -7.73], [-7.755, 5.47, -5.813], [-5.813, 6.843, -5.829], [-3.867, 5.493, -5.784], [-1.926, 6.849, -5.787], [0.001, -0.007, -5.804], [-9.679, 6.84, -5.805], [0.019, 5.484, -5.798], [-1.92, 1.384, -5.808], [-5.804, 8.208, -3.869], [-7.738, 4.104, -3.869], [-5.804, 2.736, -3.869], [-3.869, 4.104, -3.869], [1.935, 2.736, -3.869], [-7.738, 9.576, -3.869], [-1.935, 2.736, -3.869], [0.0, 4.104, -3.869], [-7.738, 5.472, -1.935], [-5.804, 6.84, -1.935], [-3.869, 5.472, -1.935], [-1.935, 6.84, -1.935], [0.0, 0.0, -1.935], [-9.673, 6.84, -1.935], [0.0, 5.472, -1.935], [-1.935, 1.368, -1.935], [-5.804, 8.208, 0.0], [-7.738, 4.104, 0.0], [-5.804, 2.736, 0.0], [-3.869, 4.104, 0.0], [1.935, 2.736, 0.0], [-7.738, 9.576, 0.0], [-1.935, 2.736, 0.0], [0.0, 4.104, 0.0], [-7.738, 5.472, 1.935], [-5.804, 6.84, 1.935], [-3.869, 5.472, 1.935], [-1.935, 6.84, 1.935], [0.0, 0.0, 1.935], [-9.673, 6.84, 1.935], [0.0, 5.472, 1.935], [-1.935, 1.368, 1.935], [-5.804, 8.208, 3.869], [-7.738, 4.104, 3.869], [-5.804, 2.736, 3.869], [-3.869, 4.104, 3.869], [1.935, 2.736, 3.869], [-7.738, 9.576, 3.869], [-1.935, 2.736, 3.869], [0.0, 4.104, 3.869], [-7.733, 5.484, 5.795], [-5.792, 6.844, 5.794], [-3.857, 5.473, 5.799], [-1.93, 6.849, 5.806], [-0.009, -0.024, 5.824], [-9.685, 6.826, 5.802], [-0.011, 5.462, 5.806], [-1.938, 1.346, 5.79], [-3.838, 4.096, 7.726], [-0.017, 4.079, 7.731], [-7.728, 4.14, 7.731], [-7.763, 9.528, 7.762], [-5.783, 8.23, 7.713], [-1.928, 8.238, 7.732], [-1.929, 2.694, 7.725], [-9.71, 8.166, 7.754], [-3.832, 5.517, 9.616], [-0.049, 5.445, 9.662], [-7.703, 5.534, 9.655], [-1.931, 1.253, 9.629], [-7.73, 10.793, 9.765], [-1.91, 6.89, 9.666], [-5.758, 6.878, 9.626], [-9.73, 6.775, 9.683], [-2.01, 2.596, 11.522], [-3.89, 4.269, 11.622], [-0.121, 4.117, 11.614], [-1.907, 8.258, 11.618], [-7.689, 4.22, 11.582], [-9.833, 8.07, 11.65], [-5.585, 8.125, 11.646], [-7.736, 9.339, 11.722], [-4.825, 6.029, 13.27], [0.044, 7.318, 13.567], [-7.658, 7.338, 13.623], [-2.098, 4.565, 13.582], [1.213, 4.746, 13.819], [-7.508, 10.504, 13.791], [-1.22, 1.686, 13.797], [-2.407, 7.408, 13.968], [-7.046, 4.444, 13.873], [-10.335, 7.278, 14.04], [-4.878, 8.153, 14.746], [-9.116, 5.262, 15.152], [-4.519, 3.716, 15.157], [-0.345, 3.238, 15.624], [-0.926, 5.991, 15.71], [-3.61, 6.072, 15.688], [-6.148, 5.895, 15.692], [2.121, 3.29, 15.913], [-6.916, 8.982, 15.846], [-2.637, 1.716, 15.846], [3.125, 5.641, 16.248], [-2.764, 8.414, 16.43], [-2.39, 4.114, 16.784], [-8.145, 6.914, 16.847], [-4.059, 2.295, 17.848], [-9.857, 5.048, 17.799], [-5.28, 7.662, 18.028], [0.562, 4.938, 18.021], [-2.355, 6.272, 17.942], [-8.161, 9.09, 18.047], [-7.29, 4.91, 17.842], [-1.227, 2.254, 17.9], [-4.688, 4.799, 17.77], [1.315, 2.078, 18.132], [-2.518, 8.457, 19.167], [3.361, 5.786, 19.265], [-7.731, 7.003, 19.602], [-1.921, 4.264, 19.583], [-8.31, 4.378, 20.112], [-2.461, 1.656, 20.09], [-6.888, 9.455, 20.23], [-1.058, 6.713, 20.149], [-5.903, 5.298, 20.052], [-0.104, 2.594, 20.274], [-3.55, 6.252, 20.184], [2.267, 3.563, 20.299], [-9.882, 6.395, 20.896], [-4.076, 3.624, 20.781], [-5.476, 7.624, 21.116], [0.326, 4.915, 21.13], [-1.412, 3.068, 22.524], [-7.369, 5.834, 22.234], [-2.728, 8.437, 22.333], [3.106, 5.708, 22.482], [0.257, 7.062, 22.378], [-5.641, 9.808, 22.442], [-4.802, 5.552, 22.326], [1.2, 3.014, 22.534], [-2.0, 5.552, 22.342], [-7.78, 8.326, 22.623]]}}], "notes_on_the_results": {"notes": ["the search could add or remove atoms at the chemical potentials given, as if from a reservoir, and the interface energy includes what that gained; had the two crystals been their only source, with pure elements left over, the same cells would give 1.31 J/m², or less if those elements reacted in turn"]}, "run_times": ["structure search with the learned potential PET-MAD (190 atoms): 728 s on 16 vCPUs (Intel Xeon).", "r²SCAN relaxation in our DFT code (190 atoms): 151 s on 16 vCPUs (AMD EPYC).", "r²SCAN single point in our DFT code (190 atoms): 749 s on 16 vCPUs (AMD EPYC)."]}